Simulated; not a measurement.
{"material": "Cu₃Sn with Co on 15 of 30 Cu sites and In on 2 of 10 Sn sites", "family": "alloyed compounds of solder joints and wire bonds", "design": {"compound": "Cu3Sn", "pad_additive": "Co", "pad_percent": 50, "solder_additive": "In", "solder_percent": 20}, "method": "r²SCAN with PAW at 550 eV and 0.25 eV of Methfessel–Paxton smearing, on a k-mesh that stands for a block about 54 Å wide (80 Å for cells of up to eight atoms). The cell and atoms are relaxed within their starting symmetry, from a measured structure or a listed one that a learned potential may have relaxed. Additives sit where the learned potential PET-MAD, by relaxing candidates, finds them lowest. The elements and rivals were relaxed beforehand in the same way. Where a crystal has no moments and its bands overlap by under 0.4 eV, its gap is given too, in r²SCAN and HSE06, without spin–orbit coupling.", "check_against_measurements": {"summary": "For plain compounds the change of volume passed its check against diffraction, where differences between two missed by 1.6 percentage points (root mean square, 106 crystals), or 2.1 for those of Fe and Co (19). So did an additive's effect on it in alloys without Fe or Co, missing by 0.8 in 10 series. The heat was compared with calorimetry on 52 crystals, and on 11 additions, whose effects it missed by 3.7 kJ for each mole of atoms, against a bar of 2.5, and the energy above rivals is unchecked.", "properties": {"change of volume": {"bar": "missed, with an error in an additive's effect of 1.01 percentage points in alloys with Fe or Co, the only ones that missed, against a bar of 1 and 1.7 for predicting no change", "least_change_taken_as_resolved": "2.2 percentage points"}, "heat of reaction": {"bar": "missed, with an error in a change of 11 kJ for each mole of atoms, against a bar of 8 and 27 for predicting no change", "least_change_taken_as_resolved": "11.1 kJ/mol of atoms"}}}, "no_result": "The electrons did not reach self-consistency.", "run_times": ["search of arrangements with the learned potential PET-MAD (40 atoms): 867 s on 16 vCPUs (AMD EPYC).", "a step, with no result: 6,220 s on 16 vCPUs (Intel Xeon)."]}